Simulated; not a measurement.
{"material": "amorphous SiO₂/largely crystalline HfO₂ with an oxide layer of 75% Lu and 25% W", "family": "dipole layers between amorphous silica and largely crystalline hafnia", "design": {"dopant": "W", "codopant": "Lu", "share": 75}, "added_cations_1e14_per_cm2": {"Lu": 5.44, "W": 1.81}, "method": "Learned potentials made this structure. NEP89 quenched the two films, and PET-MAD relaxed them, and then, with every mass set to 25 u, melted the middle of the stack at 5000 K, held it at 3200 K for 4.5 ps, cooled it to 1400 K in 9 ps and then to 100 K, and relaxed it. r²SCAN at 500 eV (PAW, Γ point, dipole correction) then relaxed it for up to 12 steps, towards 0.12 eV/Å. Atoms tagged 0 stayed where the potentials put them, and those tagged 2 moved as one body. The undoped stacks' and crystalline oxides' values were calculated beforehand in the DFT code, with the same PAW files. A threshold shift is the vacuum step of a blank, which is the same stack with a layer of HfO₂, less this stack's.", "check_against_measurements": "This method missed its check: for six elements, differences between mean shifts were 0.32 V off, where 0.25 was allowed and predicting no change gives 0.44. That supports a large change's direction, and not its size. The other quantities are unchecked. No measured shift was compared for Lu. No measured shift was compared for W.", "limits": "There is no silicon channel, gate metal or fixed charge, and the layer was put at the interface by hand. The potentials have no explicit long-range electrostatics. PET-MAD's energies favour large dipoles more than r²SCAN's do, so it probably exaggerates differences between layers. The slab's free faces can set its gap. The melt's height is fixed by an assumed volume for each oxide, which the added thickness mostly repeats.", "note": "This is one small glass. Its step scatters from glass to glass by 0.6 to 1.2 V, depending on the layer, so only the mean of many is a prediction. A state's shares are as the DFT code divides it among the atoms, and another division would give other shares.", "zero_of_the_shifts": "The blank only adds HfO₂ to HfO₂, which should shift nothing, yet its vacuum step lies 0.26 ± 0.05 V from that of the stack with no layer, for an unknown cause. So the zero of these shifts is unsure by about that much, and those from the blank were mostly more negative than the measured ones. This layer's mean shift is negative from the blank and positive from the stack with no layer, so the calculation doesn't show which way it moves a threshold.", "threshold_shift_of_all_cells_V": {"mean": -0.104, "standard_error": 0.07, "cells": 127, "mean_from_the_stack_with_no_layer": 0.164}, "r2SCAN": {"vacuum_step_hafnia_less_silica_eV": -1.246, "slab_gap_eV": 3.498, "highest_filled_state_shares": {"Si": 0.04, "O": 0.95, "Hf": 0.01, "Lu": 0.0, "W": 0.0}, "lowest_empty_state_shares": {"Si": 0.01, "O": 0.41, "Hf": 0.04, "Lu": 0.02, "W": 0.52}, "threshold_shift_V": 0.285, "largest_force_left_eV_per_angstrom": 0.114, "dopants": {"Lu": {"effective_coordination_number": 5.1, "oxygen_bond_angstrom": 2.188, "share_of_its_oxygens_on_Si": 0.34, "share_of_its_oxygens_on_Hf": 0.66}, "W": {"effective_coordination_number": 4.19, "oxygen_bond_angstrom": 1.833, "share_of_its_oxygens_on_Si": 0.22, "share_of_its_oxygens_on_Hf": 0.33}}, "Si_O_Si_bridges": 41, "oxygens_on_one_Si": 14, "O_O_bonds": 0}, "structure_from_the_learned_potentials": {"cell_angstrom": [10.5, 10.5, 29.0], "elements": "Si O Si O O Si Si O Si O O O O Si O Si O O O O Si O Si O O Si Si Si O O O O Si O O Si O O O Si O O O Si O Si O O O O O O O Si Si O O O O O O O Si Si Si O Si O O Si O O Hf Hf Hf Hf Hf O O O Hf Hf O Hf Hf O O O O O O Hf O O O O O O Hf Hf O Hf O O O O O O Hf O O O Hf O Hf O Hf Hf O O O O O Hf O Hf O O O O O Hf Hf O Hf Hf O O O O O O O O O O Lu Lu O W Lu O O O O O Lu O O O O O O Lu O W Lu", "tags": "11110010100100000000010111100001010100101010001010110011000111111111001122212222211122112112121211111212111212122212112122121212122112212111212211111111111111111111111", "positions_angstrom": [[7.226, 4.745, 8.884], [7.048, 4.226, 12.118], [0.783, 1.403, 10.912], [7.082, 4.856, 16.164], [0.617, 8.298, 5.533], [5.634, 7.336, 8.214], [5.768, 3.803, 11.236], [6.863, 6.361, 8.663], [0.588, 7.455, 14.501], [8.092, 10.269, 7.609], [0.619, 5.64, 5.669], [4.898, 8.11, 9.387], [3.835, 1.949, 5.043], [0.667, 4.243, 6.499], [4.625, 6.351, 7.388], [8.202, 0.136, 6.015], [4.425, 3.103, 7.284], [7.179, 9.641, 5.203], [0.771, 4.534, 8.097], [8.822, 2.155, 8.244], [4.677, 1.736, 8.123], [6.107, 3.784, 9.62], [8.435, 2.931, 6.877], [2.278, 1.147, 11.547], [4.364, 5.126, 18.399], [3.53, 5.972, 11.125], [3.378, 0.495, 10.497], [1.352, 7.004, 6.129], [7.817, 1.752, 5.892], [5.42, 7.312, 5.041], [9.778, 3.491, 6.177], [1.02, 1.594, 9.282], [3.579, 0.453, 5.686], [9.973, 5.147, 12.054], [2.006, 3.444, 6.066], [4.92, 8.508, 10.943], [9.753, 10.49, 5.534], [1.272, 7.04, 7.762], [6.446, 8.172, 11.428], [5.799, 8.831, 5.608], [4.531, 10.079, 11.212], [2.869, 7.014, 5.58], [0.125, 10.35, 10.571], [7.788, 0.97, 8.658], [6.238, 1.427, 8.447], [0.658, 9.84, 6.031], [8.34, 5.044, 9.986], [2.009, 0.063, 5.476], [0.594, 6.515, 10.168], [0.725, 9.852, 7.64], [7.926, 0.418, 10.155], [8.652, 0.135, 16.157], [3.978, 0.544, 7.264], [3.627, 3.347, 5.888], [8.783, 9.381, 15.087], [2.516, 9.94, 9.562], [5.976, 8.555, 7.201], [4.214, 4.76, 5.29], [7.401, 4.099, 7.4], [2.726, 5.309, 12.302], [8.244, 9.76, 13.63], [3.944, 1.676, 9.566], [10.415, 6.645, 11.608], [1.395, 5.876, 8.91], [10.321, 3.758, 12.766], [2.869, 5.675, 9.628], [1.046, 10.44, 9.092], [0.672, 7.396, 12.84], [4.566, 9.791, 5.125], [4.319, 6.324, 5.785], [10.435, 2.484, 11.742], [3.763, 7.55, 11.544], [6.772, 4.299, 22.427], [9.359, 2.546, 23.525], [4.109, 9.548, 23.518], [8.178, 6.155, 15.143], [9.362, 9.546, 23.523], [8.212, 0.8, 23.951], [5.363, 6.047, 21.942], [2.641, 6.048, 22.138], [1.525, 4.299, 22.429], [5.468, 6.21, 19.741], [3.565, 2.888, 19.759], [10.362, 2.553, 19.834], [9.358, 6.045, 23.525], [5.403, 4.302, 23.902], [6.422, 0.84, 20.345], [1.265, 4.228, 20.247], [0.153, 7.801, 23.891], [1.508, 7.754, 20.274], [8.971, 1.588, 18.545], [1.526, 7.8, 22.422], [9.459, 6.09, 17.93], [8.211, 4.299, 23.953], [1.778, 5.918, 18.321], [0.152, 4.294, 23.899], [5.981, 1.28, 15.865], [4.389, 7.923, 19.049], [0.207, 6.029, 19.643], [2.516, 3.913, 18.417], [10.216, 9.287, 18.035], [6.774, 7.794, 22.423], [9.254, 4.295, 19.767], [2.638, 2.551, 22.142], [5.03, 0.74, 18.319], [4.138, 9.324, 16.6], [3.547, 0.961, 14.928], [0.114, 2.541, 21.943], [5.431, 2.56, 19.776], [7.893, 6.045, 22.131], [2.251, 0.433, 17.377], [5.36, 2.557, 21.942], [6.776, 0.799, 22.424], [2.638, 9.55, 22.13], [7.174, 0.977, 17.453], [5.402, 0.8, 23.89], [7.371, 6.122, 11.499], [0.301, 9.242, 19.912], [8.212, 7.792, 23.951], [6.389, 4.337, 20.263], [7.888, 2.551, 22.137], [2.962, 7.803, 23.948], [6.588, 2.982, 18.014], [4.109, 2.55, 23.528], [9.457, 7.732, 20.025], [1.523, 0.799, 22.424], [4.231, 5.947, 15.977], [2.962, 0.797, 23.949], [0.489, 1.806, 15.444], [0.111, 9.55, 21.938], [5.403, 7.799, 23.894], [5.579, 9.509, 19.675], [5.142, 4.253, 16.53], [2.962, 4.302, 23.959], [4.111, 6.05, 23.527], [8.067, 4.56, 18.181], [5.361, 9.545, 21.935], [4.593, 3.796, 14.642], [9.371, 3.748, 16.688], [0.837, 0.728, 20.204], [0.118, 6.044, 21.944], [0.933, 2.641, 18.171], [0.152, 0.794, 23.897], [7.885, 9.546, 22.141], [7.012, 9.63, 18.271], [6.622, 7.894, 20.327], [0.082, 0.732, 17.261], [8.365, 7.934, 18.231], [10.365, 8.862, 14.953], [0.18, 3.522, 15.474], [2.88, 5.199, 14.386], [8.084, 8.052, 15.857], [1.675, 4.318, 16.128], [7.489, 6.49, 13.435], [5.002, 2.6, 11.923], [6.921, 6.214, 18.393], [8.268, 9.47, 11.569], [5.104, 5.406, 11.179], [10.151, 6.158, 14.92], [2.022, 7.2, 15.178], [1.148, 3.872, 13.72], [9.021, 7.457, 11.35], [3.792, 2.81, 17.098], [3.201, 7.243, 17.232], [9.298, 3.591, 14.038], [3.864, 0.584, 16.676], [5.103, 1.955, 13.946]]}, "structure_after_r2SCAN": {"cell_angstrom": [10.5, 10.5, 29.0], "elements": "Si O Si O O Si Si O Si O O O O Si O Si O O O O Si O Si O O Si Si Si O O O O Si O O Si O O O Si O O O Si O Si O O O O O O O Si Si O O O O O O O Si Si Si O Si O O Si O O Hf Hf Hf Hf Hf O O O Hf Hf O Hf Hf O O O O O O Hf O O O O O O Hf Hf O Hf O O O O O O Hf O O O Hf O Hf O Hf Hf O O O O O Hf O Hf O O O O O Hf Hf O Hf Hf O O O O O O O O O O Lu Lu O W Lu O O O O O Lu O O O O O O Lu O W Lu", "tags": "11110010100100000000010111100001010100101010001010110011000111111111001122212222211122112112121211111212111212122212112122121212122112212111212211111111111111111111111", "positions_angstrom": [[7.188, 4.73, 8.87], [7.019, 4.136, 12.042], [0.748, 1.345, 10.882], [6.928, 4.57, 16.012], [0.617, 8.298, 5.533], [5.634, 7.336, 8.214], [5.713, 3.744, 11.198], [6.863, 6.361, 8.663], [0.478, 7.294, 14.458], [8.092, 10.269, 7.609], [0.619, 5.64, 5.669], [4.886, 8.12, 9.375], [3.835, 1.949, 5.043], [0.667, 4.243, 6.499], [4.625, 6.351, 7.388], [8.202, 0.136, 6.015], [4.425, 3.103, 7.284], [7.179, 9.641, 5.203], [0.771, 4.534, 8.097], [8.822, 2.155, 8.244], [4.677, 1.736, 8.123], [6.03, 3.796, 9.574], [8.435, 2.931, 6.877], [2.246, 1.123, 11.534], [4.139, 4.882, 18.22], [3.495, 5.939, 11.097], [3.366, 0.479, 10.492], [1.352, 7.004, 6.129], [7.817, 1.752, 5.892], [5.42, 7.312, 5.041], [9.778, 3.491, 6.177], [1.018, 1.551, 9.266], [3.579, 0.453, 5.686], [9.914, 5.063, 11.979], [2.006, 3.444, 6.066], [4.892, 8.477, 10.941], [9.753, 10.49, 5.534], [1.272, 7.04, 7.762], [6.413, 8.124, 11.416], [5.799, 8.831, 5.608], [4.502, 10.054, 11.241], [2.869, 7.014, 5.58], [0.123, 10.282, 10.538], [7.788, 0.97, 8.658], [6.238, 1.427, 8.447], [0.658, 9.84, 6.031], [8.319, 4.984, 9.954], [2.009, 0.063, 5.476], [0.596, 6.484, 10.149], [0.725, 9.852, 7.64], [7.916, 0.431, 10.157], [8.46, -0.091, 16.041], [3.978, 0.544, 7.264], [3.627, 3.347, 5.888], [8.636, 9.137, 15.01], [2.531, 9.907, 9.556], [5.976, 8.555, 7.201], [4.214, 4.76, 5.29], [7.401, 4.099, 7.4], [2.624, 5.261, 12.218], [8.138, 9.55, 13.55], [3.921, 1.656, 9.552], [10.365, 6.564, 11.561], [1.401, 5.866, 8.893], [10.207, 3.66, 12.674], [2.88, 5.671, 9.583], [1.061, 10.402, 9.087], [0.587, 7.31, 12.806], [4.566, 9.791, 5.125], [4.319, 6.324, 5.785], [10.316, 2.382, 11.661], [3.732, 7.513, 11.52], [6.546, 3.997, 22.262], [9.134, 2.244, 23.36], [3.883, 9.246, 23.353], [8.097, 5.9, 15.092], [9.136, 9.244, 23.358], [7.987, 0.498, 23.786], [5.137, 5.745, 21.777], [2.415, 5.746, 21.973], [1.3, 3.997, 22.264], [5.255, 5.92, 19.589], [3.363, 2.645, 19.627], [10.17, 2.266, 19.676], [9.133, 5.743, 23.36], [5.177, 4.0, 23.737], [6.234, 0.545, 20.187], [1.058, 3.938, 20.084], [-0.073, 7.499, 23.726], [1.314, 7.461, 20.104], [8.775, 1.327, 18.403], [1.3, 7.497, 22.257], [9.232, 5.819, 17.778], [7.985, 3.997, 23.788], [1.568, 5.633, 18.17], [-0.074, 3.992, 23.734], [5.752, 0.992, 15.746], [4.179, 7.64, 18.931], [0.002, 5.735, 19.473], [2.321, 3.632, 18.26], [9.978, 9.019, 17.898], [6.549, 7.492, 22.258], [9.06, 4.009, 19.615], [2.412, 2.249, 21.976], [4.822, 0.467, 18.206], [3.993, 9.068, 16.472], [3.328, 0.693, 14.789], [-0.112, 2.239, 21.778], [5.214, 2.262, 19.616], [7.667, 5.743, 21.966], [2.071, 0.154, 17.242], [5.134, 2.255, 21.777], [6.55, 0.497, 22.258], [2.412, 9.248, 21.965], [6.985, 0.695, 17.327], [5.176, 0.498, 23.725], [7.319, 6.048, 11.466], [0.109, 8.947, 19.752], [7.986, 7.49, 23.786], [6.178, 4.044, 20.096], [7.662, 2.249, 21.972], [2.736, 7.501, 23.784], [6.393, 2.701, 17.857], [3.883, 2.248, 23.363], [9.264, 7.447, 19.902], [1.297, 0.497, 22.259], [4.143, 5.72, 15.822], [2.736, 0.495, 23.784], [0.298, 1.554, 15.284], [-0.115, 9.248, 21.773], [5.177, 7.497, 23.729], [5.363, 9.229, 19.518], [4.986, 3.996, 16.396], [2.736, 4.0, 23.794], [3.885, 5.747, 23.362], [7.865, 4.26, 18.043], [5.136, 9.243, 21.77], [4.4, 3.524, 14.532], [9.242, 3.509, 16.562], [0.647, 0.436, 20.045], [-0.108, 5.742, 21.78], [0.753, 2.343, 18.02], [-0.074, 0.492, 23.732], [7.659, 9.244, 21.976], [6.797, 9.35, 18.117], [6.424, 7.602, 20.147], [-0.092, 0.453, 17.11], [8.12, 7.647, 18.15], [10.241, 8.69, 14.926], [0.048, 3.283, 15.356], [2.766, 4.992, 14.282], [7.951, 7.811, 15.772], [1.561, 4.047, 16.017], [7.48, 6.357, 13.39], [4.952, 2.515, 11.842], [6.692, 5.906, 18.233], [8.284, 9.387, 11.488], [5.053, 5.35, 11.203], [10.059, 5.985, 14.838], [1.911, 7.013, 15.126], [1.042, 3.684, 13.612], [8.974, 7.366, 11.275], [3.64, 2.525, 16.975], [3.063, 6.951, 17.11], [9.178, 3.478, 13.933], [3.686, 0.324, 16.533], [4.899, 1.683, 13.814]]}, "run_times": ["melt and quench of 2 cells with the learned potential PET-MAD, 64 runs (167 atoms): 3,317 to 6,830 s each on 4 vCPUs (AMD EPYC).", "r²SCAN relaxation, 128 runs (167 atoms): 148 to 882 s each on 16 vCPUs (AMD EPYC, Intel Xeon).", "HSE06 single point, 4 runs (167 atoms): 535 to 853 s each on 16 vCPUs (AMD EPYC, Intel Xeon)."]}